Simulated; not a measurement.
{"formula": "Ba6Au3Bi", "space_group": "P2_1/m", "property": "plasma frequency and Fermi velocity", "method": {"name": "r²SCAN", "program": "The DFT code and BoltzTraP2 26.3.1", "known_error": "In our tests on 28 metals, its plasma frequencies missed the measured ones by 13% in the median and were mostly too high, most of all in the magnets Fe and FeSn, at 1.7 and 2.6 times the measured."}, "notes": ["BoltzTraP2 interpolated the bands from 1324 irreducible k-points. The sums over the Fermi surface are at 300 K, without spin–orbit coupling. The plasma frequency is Drude's, unscreened. All electrons are taken to have one mean free path λ, which isn't calculated. Correlations that make electrons heavier are left out."], "structure": {"cell": {"a": 13.397, "b": 4.87, "c": 13.861, "beta": 107.91}, "sites": [["Ba", "2e", 0.0249, 0.25, 0.3898], ["Ba", "2e", 0.1052, 0.25, 0.9402], ["Ba", "2e", 0.3775, 0.25, 0.5404], ["Ba", "2e", 0.579, 0.25, 0.9035], ["Ba", "2e", 0.6989, 0.25, 0.2414], ["Ba", "2e", 0.7698, 0.25, 0.7304], ["Au", "2e", 0.0598, 0.25, 0.1658], ["Au", "2e", 0.3449, 0.25, 0.9231], ["Au", "2e", 0.8171, 0.25, 0.4977], ["Bi", "2e", 0.4484, 0.25, 0.306]], "relaxed_in": "r²SCAN", "starting_structure": "a calculated one from the Alexandria database"}, "values": {"plasma_frequency_eV": 1.27, "rms_fermi_velocity_1e5_m_per_s": 2.16, "resistivity_times_mean_free_path_1e-16_ohm_m2": 70.9, "lowest_plasma_frequency_eV": 1.11, "highest_plasma_frequency_eV": 1.45, "resistivity_times_mean_free_path_along_best_axis_1e-16_ohm_m2": 56.3, "resistivity_times_mean_free_path_along_worst_axis_1e-16_ohm_m2": 88.8}, "ground_state": {"method": "r²SCAN", "program": "dft", "energy_above_hull_meV_per_atom": 41, "magnetic_order": "none"}, "notes_on_the_results": {"notes": ["The plasma frequency is 1.45 eV along b, 1.21 at 8° from the normal to the bc plane and 1.11 at 8° from c, with a root mean square of 1.27. On their own k-mesh, these sums have 0.56 states per eV and atom at the Fermi level.", "The resistivity times λ is 56.3 × 10⁻¹⁶ Ω m² along b, 75.5 at 7° from a and 88.8 at 7° from the normal to the ab plane, with a harmonic mean of 70.9."]}, "run_times": {"this_property": ["r²SCAN single point with band energies, 10 runs (20 atoms, 56 k-points): from 46 s (bands at 72 k-points) to 5.0 min (bands at 500 k-points) on 16 vCPUs, summing to 29 min.", "BoltzTraP2, band interpolation and Boltzmann transport, 5 runs (20 atoms, 10 bands): from 3 s (30 irreducible k-points) to 13 s (1,324 irreducible k-points) on 4 vCPUs (AMD EPYC), summing to 26 s.", "Together these used 7.7 vCPU-hours."]}}